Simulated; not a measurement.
{"formula": "Ce3Al", "space_group": "P6_3/mmc", "property": "a calculation that gave no result", "of": "relaxed structure and ground state", "method": {"name": "OFR2", "program": "VASP 6.6.1", "in_general": "The crystal is relaxed with density functional theory in VASP, a plane-wave PAW code, using OFR2, a meta-GGA functional that takes the density's Laplacian in place of the orbitals' kinetic energy, with spin. DFT starts from a learned potential's guess (PET-MAD or PET-OMat) where that lies near the starting structure, and from the starting structure too where the guess goes far. A few collinear magnetic orders are tried wherever a moment survives, and the relaxation keeps the starting symmetry unless such an order lowers it. All this is at 0 K, for perfectly ordered crystals, without zero-point energy, spin–orbit coupling, a Hubbard U or long-range dispersion forces. VASP gives the energies, forces and stresses, and our own optimiser moves the atoms and the cell, with the stress corrected for the finite cutoff. In our tests 14 of 17 magnets with up to four atoms gave a result, for 4 to 38 core-hours each, and most larger ones hadn't after three hours on 16 CPUs. Its stress missed its energy's slope by enough to move the volumes of elemental H, Mn and Fe by 4 to 5%, and its forces on Zr were noisy by up to 0.08 eV/Å. Two elements that it doesn't take here converged in it to energies that seem too low by over 0.1 eV per atom, and a compound could do the same."}, "notes": ["Its times may leave out other runs that it had begun."], "structure": {"relaxed_in": null, "starting_structure": "a measured one from the Crystallography Open Database", "before_relaxation": {"space_group": "P6_3/mmc", "cell": {"a": 7.043, "c": 5.451}, "sites": [["Ce", "6h", 0.8238, 0.6476, 0.25], ["Al", "2c", "1/3", "2/3", 0.25]]}}, "notes_on_the_results": {"notes": ["The electrons did not reach self-consistency."]}, "run_times": {"this_calculation": ["VASP, OFR2 single point, 6 runs (8 atoms, light settings): from 4.1 min (150 k-points) to 66 min (36 k-points, spin-polarised) on 4 vCPUs (AMD EPYC), summing to 3.0 h.", "VASP, OFR2 single point, 14 runs (spin-polarised): from 9.6 min (8 atoms, 150 k-points, light settings) to 3.4 h (16 atoms, 108 k-points, light settings) on 16 vCPUs, summing to 13 h.", "The learned potential PET-OMat, finite-difference Hessian to precondition DFT's relaxation, 7 runs: from 6 s to 13 s (both of those: 8 atoms) on 4 vCPUs, summing to 61 s.", "VASP, OFR2 relaxation, 5 runs (8 atoms, spin-polarised): from 69 min (288 k-points, 4 steps) to 3.4 h (150 k-points, 9 steps) on 16 vCPUs, summing to 9.9 h.", "VASP, OFR2 relaxation, with its SCF unconverged, 4 runs (8 atoms, spin-polarised): from 55 min to 1.7 h (both of those: 36 k-points) on 16 vCPUs, summing to 5.0 h.", "VASP, OFR2 relaxation, with its SCF unconverged, 2 runs (16 atoms, 75 k-points, spin-polarised): 84 min to 1.7 h each on 32 vCPUs (AMD EPYC).", "VASP, check of an input that wasn't run, unfinished, 5 runs: 1 to 2 s each on 16 vCPUs, summing to 7 s.", "VASP, check of an input that wasn't run, unfinished: 2 s on 32 vCPUs (AMD EPYC).", "VASP, OFR2 single point, with its SCF unconverged, 3 runs (16 atoms, spin-polarised): from 3.9 h (108 k-points, light settings) to 4.1 h (144 k-points) on 16 vCPUs (AMD EPYC), summing to 12 h.", "Together these used 744 vCPU-hours."]}}